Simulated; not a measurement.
{"material": "amorphous SiO₂/largely crystalline HfO₂ with an oxide layer of 50% Nb and 50% Ta", "family": "dipole layers between amorphous silica and largely crystalline hafnia", "design": {"dopant": "Nb", "codopant": "Ta", "share": 50}, "added_cations_1e14_per_cm2": {"Nb": 3.63, "Ta": 3.63}, "method": "Learned potentials made this structure. NEP89 quenched the two films, and PET-MAD relaxed them, and then, with every mass set to 25 u, melted the middle of the stack at 5000 K, held it at 3200 K for 4.5 ps, cooled it to 1400 K in 9 ps and then to 100 K, and relaxed it. r²SCAN at 500 eV (PAW, Γ point, dipole correction) then relaxed it for up to 12 steps, towards 0.12 eV/Å. Atoms tagged 0 stayed where the potentials put them, and those tagged 2 moved as one body. The undoped stacks' and crystalline oxides' values were calculated beforehand in the DFT code, with the same PAW files. A threshold shift is the vacuum step of a blank, which is the same stack with a layer of HfO₂, less this stack's.", "check_against_measurements": "This method missed its check: for six elements, differences between mean shifts were 0.32 V off, where 0.25 was allowed and predicting no change gives 0.44. That supports a large change's direction, and not its size. The other quantities are unchecked. No measured shift was compared for Nb.", "limits": "There is no silicon channel, gate metal or fixed charge, and the layer was put at the interface by hand. The potentials have no explicit long-range electrostatics. PET-MAD's energies favour large dipoles more than r²SCAN's do, so it probably exaggerates differences between layers. The slab's free faces can set its gap. The melt's height is fixed by an assumed volume for each oxide, which the added thickness mostly repeats.", "note": "This is one small glass. Its step scatters from glass to glass by 0.6 to 1.2 V, depending on the layer, so only the mean of many is a prediction. A state's shares are as the DFT code divides it among the atoms, and another division would give other shares.", "zero_of_the_shifts": "The blank only adds HfO₂ to HfO₂, which should shift nothing, yet its vacuum step lies 0.26 ± 0.05 V from that of the stack with no layer, for an unknown cause. So the zero of these shifts is unsure by about that much, and those from the blank were mostly more negative than the measured ones. This layer's mean shift is negative from the blank and positive from the stack with no layer, so the calculation doesn't show which way it moves a threshold.", "threshold_shift_of_all_cells_V": {"mean": -0.201, "standard_error": 0.067, "cells": 128, "mean_from_the_stack_with_no_layer": 0.063}, "r2SCAN": {"vacuum_step_hafnia_less_silica_eV": -1.74, "slab_gap_eV": 3.625, "highest_filled_state_shares": {"O": 0.95, "Si": 0.0, "Hf": 0.04, "Ta": 0.01, "Nb": 0.01}, "lowest_empty_state_shares": {"O": 0.3, "Si": 0.01, "Hf": 0.04, "Ta": 0.09, "Nb": 0.56}, "threshold_shift_V": 0.992, "largest_force_left_eV_per_angstrom": 0.107, "dopants": {"Nb": {"effective_coordination_number": 4.89, "oxygen_bond_angstrom": 1.921, "share_of_its_oxygens_on_Si": 0.2, "share_of_its_oxygens_on_Hf": 0.55}, "Ta": {"effective_coordination_number": 4.88, "oxygen_bond_angstrom": 1.921, "share_of_its_oxygens_on_Si": 0.21, "share_of_its_oxygens_on_Hf": 0.47}}, "Si_O_Si_bridges": 43, "oxygens_on_one_Si": 10, "O_O_bonds": 0}, "structure_from_the_learned_potentials": {"cell_angstrom": [10.5, 10.5, 30.0], "elements": "O Si Si O Si Si O O O O O O O O Si Si O Si O O Si O Si O O O O O O O O O Si Si Si Si O Si O O O O O O O O O Si Si Si O O Si O Si Si Si O O Si O Si O O O O O O O O Si O O O O Hf O Hf Hf O O Hf O O Hf O O O O O O O O O Hf O O O O Hf Hf O Hf Hf Hf O O Hf O Hf O O Hf Hf Hf O Hf O Hf Hf O Hf O O O O O O O O O O O O Hf O O Hf O O Hf Hf O O O O O Ta O O Ta Nb O Ta O Nb O O Nb Ta O O O O O O O O O O Nb O", "tags": "0011110101001001111010101000011110000011100111111000010001011110000010012121122121112112222211121212122112222122222112121111111221211112222112121111111111111111111111111111", "positions_angstrom": [[3.792, 8.636, 7.795], [7.759, 6.128, 6.062], [9.759, 1.208, 9.62], [4.276, 1.477, 13.757], [0.084, 8.701, 9.08], [0.945, 8.379, 11.872], [2.529, 9.743, 5.866], [4.146, 4.911, 9.966], [0.84, 8.974, 7.67], [9.628, 7.384, 9.089], [9.82, 1.981, 8.198], [0.315, 0.647, 6.178], [1.138, 8.476, 10.279], [5.934, 2.507, 5.772], [5.158, 8.145, 8.537], [5.549, 2.32, 13.313], [8.208, 3.387, 11.911], [3.199, 1.118, 9.197], [10.039, 0.946, 18.823], [5.305, 6.587, 8.154], [9.364, 9.957, 13.583], [7.894, 6.068, 7.673], [4.842, 4.846, 11.448], [7.062, 10.428, 5.726], [6.532, 3.02, 9.857], [6.581, 5.103, 5.614], [7.075, 1.338, 7.924], [5.059, 8.904, 5.489], [7.426, 7.683, 5.653], [5.14, 8.388, 10.121], [2.22, 8.958, 12.619], [6.029, 0.35, 10.264], [7.462, 4.136, 10.661], [0.003, 4.905, 6.201], [1.467, 10.311, 6.951], [2.9, 5.617, 5.995], [6.392, 8.9, 7.794], [5.436, 4.038, 6.08], [4.985, 3.463, 12.308], [3.83, 5.722, 12.344], [8.393, 1.293, 10.481], [0.161, 3.307, 6.048], [8.515, 2.015, 5.875], [6.405, 5.267, 11.189], [10.129, 9.124, 12.393], [0.311, 1.97, 10.591], [2.789, 2.37, 10.141], [8.142, 1.751, 12.026], [6.111, 1.574, 9.187], [7.073, 1.446, 6.306], [10.377, 5.223, 7.8], [4.625, 1.343, 8.504], [3.629, 8.592, 6.159], [8.642, 4.898, 9.837], [6.535, 8.962, 6.155], [9.963, 1.967, 6.578], [4.356, 5.309, 8.419], [1.946, 1.26, 12.445], [9.2, 5.596, 5.48], [1.674, 2.418, 11.328], [3.413, 10.372, 10.224], [4.87, 9.85, 10.778], [9.866, 10.117, 9.376], [1.372, 5.433, 5.527], [4.016, 4.548, 5.408], [2.956, 5.472, 7.621], [5.168, 4.098, 7.695], [2.117, 0.875, 8.025], [9.161, 0.994, 13.021], [3.246, 7.139, 5.588], [9.157, 5.873, 8.653], [6.65, 1.427, 12.544], [4.28, 7.476, 24.592], [5.022, 5.168, 15.626], [0.782, 10.29, 24.547], [6.14, 10.26, 20.461], [4.222, 9.09, 20.926], [0.782, 3.67, 23.057], [4.282, 8.922, 23.07], [9.714, 3.657, 19.058], [6.034, 5.085, 22.575], [2.613, 5.108, 20.355], [7.432, 6.089, 19.587], [8.514, 1.264, 16.388], [4.281, 3.669, 23.059], [9.519, 8.97, 18.815], [2.103, 1.698, 19.617], [6.034, 10.335, 22.585], [0.781, 5.036, 24.532], [7.779, 10.289, 24.546], [7.784, 5.037, 24.532], [2.532, 5.084, 22.576], [7.691, 3.962, 21.014], [4.459, 6.422, 17.66], [4.072, 2.488, 18.907], [7.779, 2.232, 24.588], [7.957, 9.176, 13.785], [7.779, 7.476, 24.59], [3.504, 1.308, 17.335], [6.031, 6.332, 24.162], [7.834, 7.834, 18.629], [4.28, 2.23, 24.59], [0.782, 8.924, 23.072], [7.632, 7.863, 15.205], [9.785, 10.274, 16.984], [2.532, 2.555, 22.775], [9.532, 7.809, 22.78], [7.781, 8.923, 23.071], [9.53, 10.336, 22.59], [5.981, 5.001, 20.502], [6.031, 7.809, 22.779], [2.531, 10.336, 22.588], [9.531, 6.33, 24.162], [9.53, 1.088, 24.171], [2.531, 6.331, 24.162], [0.818, 9.607, 20.908], [9.411, 4.957, 20.42], [0.781, 2.232, 24.587], [9.39, 10.329, 20.393], [6.031, 1.084, 24.169], [4.578, 1.068, 20.211], [2.613, 0.027, 20.531], [0.944, 9.005, 17.273], [4.198, 3.796, 20.88], [10.213, 6.744, 19.99], [6.014, 8.8, 18.926], [7.68, 0.91, 20.283], [9.53, 2.557, 22.776], [4.285, 10.288, 24.544], [5.884, 1.815, 17.713], [4.282, 5.035, 24.532], [3.679, 8.543, 16.81], [6.959, 6.806, 17.026], [0.846, 4.271, 20.97], [4.085, 7.939, 19.029], [9.532, 5.084, 22.574], [6.03, 2.556, 22.776], [7.78, 3.671, 23.058], [2.532, 7.81, 22.78], [4.461, 6.362, 20.356], [0.678, 2.624, 18.307], [2.531, 1.086, 24.17], [7.833, 8.916, 20.853], [0.781, 7.476, 24.591], [0.033, 3.786, 16.66], [10.132, 9.932, 14.992], [2.782, 10.152, 15.014], [4.137, 7.058, 15.71], [4.709, 9.781, 12.371], [8.931, 6.355, 15.029], [3.142, 0.026, 13.229], [0.556, 7.425, 18.393], [1.006, 1.048, 16.827], [5.992, 5.225, 17.181], [5.621, 7.728, 14.85], [2.014, 5.539, 13.026], [0.866, 5.056, 14.427], [7.5, 4.054, 16.851], [2.515, 10.333, 16.893], [10.379, 5.494, 16.023], [0.921, 6.756, 12.181], [2.206, 6.917, 19.337], [6.264, 2.704, 14.728], [1.322, 6.377, 16.892], [8.104, 8.998, 16.771], [5.436, 4.14, 18.696], [2.881, 9.606, 18.795], [1.712, 3.886, 12.037], [2.507, 3.936, 18.7], [2.827, 6.701, 14.47], [7.038, 2.295, 16.413], [9.495, 6.598, 17.586]]}, "structure_after_r2SCAN": {"cell_angstrom": [10.5, 10.5, 30.0], "elements": "O Si Si O Si Si O O O O O O O O Si Si O Si O O Si O Si O O O O O O O O O Si Si Si Si O Si O O O O O O O O O Si Si Si O O Si O Si Si Si O O Si O Si O O O O O O O O Si O O O O Hf O Hf Hf O O Hf O O Hf O O O O O O O O O Hf O O O O Hf Hf O Hf Hf Hf O O Hf O Hf O O Hf Hf Hf O Hf O Hf Hf O Hf O O O O O O O O O O O O Hf O O Hf O O Hf Hf O O O O O Ta O O Ta Nb O Ta O Nb O O Nb Ta O O O O O O O O O O Nb O", "tags": "0011110101001001111010101000011110000011100111111000010001011110000010012121122121112112222211121212122112222122222112121111111221211112222112121111111111111111111111111111", "positions_angstrom": [[3.792, 8.636, 7.795], [7.759, 6.128, 6.062], [9.753, 1.189, 9.611], [4.376, 1.43, 13.906], [0.082, 8.7, 9.078], [0.957, 8.414, 11.884], [2.529, 9.743, 5.866], [4.121, 4.935, 9.966], [0.84, 8.974, 7.67], [9.641, 7.375, 9.096], [9.82, 1.981, 8.198], [0.315, 0.647, 6.178], [1.134, 8.515, 10.288], [5.934, 2.507, 5.772], [5.158, 8.145, 8.537], [5.532, 2.332, 13.262], [8.205, 3.388, 11.904], [3.197, 1.133, 9.191], [9.844, 0.964, 18.833], [5.305, 6.587, 8.154], [9.299, 9.959, 13.565], [7.894, 6.068, 7.673], [4.772, 4.801, 11.455], [7.062, 10.428, 5.726], [6.522, 3.026, 9.852], [6.581, 5.103, 5.614], [7.075, 1.338, 7.924], [5.059, 8.904, 5.489], [7.426, 7.683, 5.653], [5.125, 8.392, 10.12], [2.233, 9.004, 12.626], [6.03, 0.342, 10.246], [7.436, 4.143, 10.671], [0.003, 4.905, 6.201], [1.467, 10.311, 6.951], [2.9, 5.617, 5.995], [6.392, 8.9, 7.794], [5.436, 4.038, 6.08], [4.83, 3.342, 12.197], [3.775, 5.656, 12.397], [8.385, 1.301, 10.461], [0.161, 3.307, 6.048], [8.515, 2.015, 5.875], [6.349, 5.213, 11.267], [10.133, 9.14, 12.415], [0.326, 1.878, 10.614], [2.767, 2.4, 10.106], [8.124, 1.755, 12.003], [6.11, 1.575, 9.184], [7.073, 1.446, 6.306], [10.377, 5.223, 7.8], [4.625, 1.343, 8.504], [3.629, 8.592, 6.159], [8.602, 4.928, 9.849], [6.535, 8.962, 6.155], [9.963, 1.967, 6.578], [4.356, 5.309, 8.419], [2.058, 1.334, 12.463], [9.2, 5.596, 5.48], [1.674, 2.425, 11.311], [3.409, 10.397, 10.231], [4.864, 9.858, 10.773], [9.829, 10.1, 9.354], [1.372, 5.433, 5.527], [4.016, 4.548, 5.408], [2.956, 5.472, 7.621], [5.168, 4.098, 7.695], [2.117, 0.875, 8.025], [9.13, 0.998, 13.006], [3.246, 7.139, 5.588], [9.157, 5.873, 8.653], [6.626, 1.428, 12.5], [4.067, 7.558, 24.644], [4.924, 5.173, 15.8], [0.57, 10.372, 24.599], [5.938, 10.27, 20.502], [4.008, 9.143, 20.97], [0.569, 3.753, 23.109], [4.07, 9.004, 23.122], [9.579, 3.682, 19.052], [5.821, 5.168, 22.628], [2.417, 5.114, 20.374], [6.854, 6.098, 19.25], [8.282, 1.298, 16.41], [4.068, 3.752, 23.112], [9.242, 9.011, 18.801], [1.904, 1.714, 19.624], [5.821, 10.418, 22.638], [0.568, 5.118, 24.584], [7.567, 10.372, 24.599], [7.571, 5.119, 24.584], [2.319, 5.166, 22.628], [7.495, 4.134, 21.038], [4.286, 6.432, 17.765], [3.868, 2.486, 18.843], [7.566, 2.314, 24.64], [7.887, 9.175, 13.702], [7.566, 7.559, 24.643], [3.306, 1.211, 17.369], [5.818, 6.414, 24.214], [7.575, 7.869, 18.466], [4.067, 2.312, 24.642], [0.569, 9.006, 23.125], [7.44, 7.857, 15.083], [9.561, 10.31, 16.968], [2.32, 2.638, 22.827], [9.319, 7.891, 22.833], [7.569, 9.005, 23.123], [9.318, 10.418, 22.643], [5.707, 5.034, 20.555], [5.818, 7.891, 22.832], [2.318, 10.419, 22.64], [9.318, 6.413, 24.214], [9.317, 1.171, 24.224], [2.318, 6.414, 24.214], [0.598, 9.651, 20.948], [9.29, 4.922, 20.467], [0.569, 2.314, 24.639], [9.165, 10.341, 20.401], [5.818, 1.167, 24.221], [4.4, 1.091, 20.145], [2.398, 0.052, 20.553], [0.706, 8.976, 17.27], [3.985, 3.842, 20.953], [9.79, 6.75, 19.924], [5.788, 8.842, 18.943], [7.461, 0.931, 20.248], [9.318, 2.639, 22.829], [4.073, 10.37, 24.596], [5.582, 2.053, 17.402], [4.07, 5.118, 24.585], [3.486, 8.501, 16.844], [6.709, 6.914, 16.877], [0.656, 4.292, 21.03], [3.859, 7.958, 19.067], [9.319, 5.166, 22.627], [5.817, 2.639, 22.828], [7.567, 3.753, 23.11], [2.319, 7.892, 22.832], [4.179, 6.394, 20.428], [0.492, 2.599, 18.274], [2.318, 1.169, 24.222], [7.607, 8.986, 20.956], [0.569, 7.558, 24.643], [-0.192, 3.754, 16.616], [9.995, 9.963, 15.007], [2.686, 10.173, 15.022], [4.055, 6.997, 15.756], [4.723, 9.814, 12.369], [8.731, 6.339, 14.969], [3.178, 0.054, 13.259], [0.299, 7.406, 18.357], [0.82, 1.021, 16.818], [5.905, 5.275, 17.392], [5.412, 7.758, 14.767], [1.931, 5.514, 13.048], [0.694, 5.073, 14.4], [7.404, 4.161, 16.903], [2.313, 10.262, 16.884], [10.156, 5.463, 15.978], [0.926, 6.791, 12.191], [1.906, 6.902, 19.375], [6.338, 2.971, 14.525], [1.078, 6.333, 16.908], [7.928, 9.002, 16.667], [5.242, 4.086, 18.799], [2.615, 9.581, 18.835], [1.622, 3.896, 12.004], [2.316, 3.948, 18.71], [2.732, 6.586, 14.547], [6.905, 2.468, 16.268], [9.246, 6.61, 17.519]]}, "run_times": ["melt and quench of 2 cells with the learned potential PET-MAD, 64 runs (172 atoms): 2,566 to 5,999 s each on 4 vCPUs (AMD EPYC, Intel Xeon).", "r²SCAN relaxation, 128 runs (172 atoms): 135 to 1,030 s each on 16 vCPUs (AMD EPYC, Intel Xeon).", "HSE06 single point, 4 runs (172 atoms): 442 to 1,088 s each on 16 vCPUs (AMD EPYC, Intel Xeon)."]}